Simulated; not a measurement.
{"formula": "NiIn6", "space_group": "P4/mmm", "property": "electric field gradients and quadrupole couplings", "method": {"name": "r²SCAN", "program": "our DFT code", "known_error": "In our tests on 74 crystals, 83 quadrupole couplings of various elements lay typically 10% from the measured ones, and within 25% four times in five, though small ones can be far off."}, "notes": ["The gradients are for atoms at rest. Vzz is the tensor's principal value of largest size. A coupling is the size of eQVzz/h, for the isotope's tabulated quadrupole moment Q (Stone, IAEA, INDC(NDS)-0833, 2021). A site's number counts its element's sites in the structure's order.", "Spin–orbit coupling is left out, which can move the gradients at and beside In. In our tests it moved some heavy elements' by next to nothing, and Bi's in Bi₂Se₃ by over half.", "The gradient at Ni is less sure than the known error says. In our repeats of gradients over 0.3 × 10²¹ V/m² that passed our other checks, our DFT code's and VASP's sizes differed by over a quarter at 17 of 48 sites of Ni and 12 of 44 of Ir, against 4% of all others."], "caution": "Some of these results are doubtful; see the notes after them.", "structure": {"cell": {"a": 4.424, "c": 8.362}, "sites": [["Ni", "1a", 0, 0, 0], ["In", "1b", 0, 0, 0.5], ["In", "1d", 0.5, 0.5, 0.5], ["In", "4i", 0, 0.5, 0.1838]], "relaxed_in": "r²SCAN", "starting_structure": "a calculated one from the Alexandria database"}, "values": {"sites": {"Ni": {"Vzz_1e21_V_per_m2": -0.65, "asymmetry": 0.0, "isotope": "61Ni", "quadrupole_coupling_size_MHz": 2.53, "highest_NQR_line_MHz": 1.26}, "In1": {"Vzz_1e21_V_per_m2": 7.71, "asymmetry": 0.0, "Vzz_axis": "along c", "isotope": "115In", "quadrupole_coupling_size_MHz": 144, "highest_NQR_line_MHz": 24.0}, "In2": {"Vzz_1e21_V_per_m2": 1.46, "asymmetry": 0.0, "Vzz_axis": "along c", "isotope": "115In", "quadrupole_coupling_size_MHz": 27.2, "highest_NQR_line_MHz": 4.54}, "In3": {"Vzz_1e21_V_per_m2": -11.7, "asymmetry": 0.41, "Vzz_axis": "at right angles to c", "isotope": "115In", "quadrupole_coupling_size_MHz": 218, "highest_NQR_line_MHz": 35.9}}}, "ground_state": {"method": "r²SCAN", "program": "our DFT code", "energy_above_hull_meV_per_atom": 58, "magnetic_order": "none"}, "notes_on_the_results": {"notes": ["By Löwdin's projections, In1's p orbital along the axis of Vzz holds 0.46 electrons, and the two across it 0.59 each on average; In2's p orbital along the axis of Vzz holds 0.57 electrons, and the two across it 0.60 each on average; In3's p orbital along the axis of Vzz holds 0.72 electrons, and the two across it 0.59 each on average. These counts move charge from anions to cations, so they compare only between sites with like neighbours, and to about 0.03 electron. In our tests an imbalance of under 0.2 electron followed the gradient poorly.", "At Ni, a coarser mesh of k-points may change the gradient by up to a quarter, or by 0.04 × 10²¹ V/m² where it is small."]}, "run_times": {"this_property": ["Our DFT code, r²SCAN single point with electric field gradients (7 atoms, 2,366 k-points): 13 s on 16 vCPUs (AMD EPYC).", "Our DFT code, r²SCAN single point with electric field gradients (7 atoms, 1,152 k-points): 24 s on 4 vCPUs (AMD EPYC).", "Our DFT code, r²SCAN single point (7 atoms, 512 k-points): 21 s on 4 vCPUs (AMD EPYC).", "Together these used 6.5 vCPU-minutes."]}}